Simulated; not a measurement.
{"formula": "La2P4O13", "space_group": "C2/c", "property": "lattice thermal conductivity", "of": {"temperature_K": 600}, "method": {"name": "the phonons' Boltzmann equation with three-phonon, four-phonon and isotope scattering, and wave-like tunnelling between branches, on forces from r²SCAN", "program": "The DFT code, phono3py 4.13 and FourPhonon 1.3, with our own scripts for the force constants", "known_error": "Our test against measurement left out runs that failed such a check."}, "notes": ["The crystal is taken as perfectly ordered, and any mixing of its elements on one kind of site, as in a solid solution, would usually lower the conductivity, and greatly if their masses differ widely.", "An element's sites are numbered in the order in which the structure lists them.", "Wavevectors q are in the reciprocal axes of the conventional cell.", "The remaining notes are on the crystal's structure and ground state.", "The gap in r²SCAN is typically 20 to 30% too narrow, by our tests."], "caution": "Some of these results are doubtful; see the notes after them.", "values": {"conductivity_W_per_m_K": null}, "structure": {"cell": {"a": 12.155, "b": 7.043, "c": 13.385, "beta": 105.49}, "sites": [["La", "8f", 0.1875, 0.0049, 0.0512], ["P", "8f", 0.0073, 0.3444, 0.8617], ["P", "8f", 0.2329, 0.487, 0.6591], ["O", "4e", 0, 0.7449, 0.25], ["O", "8f", 0.0008, 0.1784, 0.5685], ["O", "8f", 0.1003, 0.4778, 0.6573], ["O", "8f", 0.1073, 0.4726, 0.8947], ["O", "8f", 0.2001, 0.0088, 0.2296], ["O", "8f", 0.2421, 0.1804, 0.4034], ["O", "8f", 0.2449, 0.3356, 0.0977]], "relaxed_in": "r²SCAN", "starting_structure": "a calculated one from the Alexandria database"}, "ground_state": {"method": "r²SCAN", "program": "dft", "energy_above_hull_meV_per_atom": 10, "magnetic_order": "none"}, "notes_on_the_results": {"notes": ["The conductivity isn't settled, since the mesh of phonons is too coarse for it.", "The solution itself came to 1.14 W/(m K), as a mean over directions. That and the figures below may be far off, and count as no values. The force constants were fitted to the forces in 70 randomly displaced supercells, with Born charges found by perturbation theory with r²SCAN.", "By direction, the solution came to 1.15 W/(m K) along a, 1.12 along b and 1.20 along c, and its principal values are 1.05, 1.12 and 1.25. The lowest lies 29° from the normal to b and c. These values by direction aren't settled, since the mesh of phonons is too coarse for them.", "The heat capacity is 2.44 MJ/(m³ K). In displacements as large as classical thermal motion's, the cubic forces are 18% of the harmonic ones. The strongest bonds set that figure, which says little of a loosely held atom. Over all the modes, most of which carry little heat, the phonons' widths are on average 7.7% of their frequencies, and would be 3.3% without four-phonon scattering. Four-phonon collisions make 33% of the scattering of those that carry the heat.", "Half of the heat is carried by phonons below 46 cm⁻¹, and nine tenths below 273, in a spectrum that reaches 1279 and whose widest gap runs from 784 to 932. Half is carried by free paths of over 11 nm, in modes that hold 0.33% of the heat capacity. Half is carried by phonons that are faster than 2.8 km/s, and half by those that live longer than 3.3 ps. These medians follow whichever modes still carry the heat, so more scattering can raise them.", "By frequency, in steps of 100 cm⁻¹ from zero, the shares of the heat are 80, 9, 2, 1, 1 and 4%, with 3% above 600. By branch, counted from the lowest at each wavevector, the first 6 carry 25, 28, 12, 4, 9 and 1%, and the other 108 together 22%.", "These are the 8 modes with the largest shares of the heat on this mesh of 126 wavevectors, each with its number of equivalent wavevectors, its frequency, speed and lifetime, and their joint share: branch 2 at q = (0, 1/7, 1/3), ×4, 38 cm⁻¹, 3.6 km/s, 6.8 ps, 5.6%; branch 1 at q = (0, 0, 1/3), ×2, 23 cm⁻¹, 2.8 km/s, 16 ps, 5.0%; branch 3 at q = (0, 1/7, 0), ×2, 36 cm⁻¹, 5.0 km/s, 7.2 ps, 4.9%; branch 2 at q = (0, 0, 1/3), ×2, 24 cm⁻¹, 3.0 km/s, 12 ps, 4.2%; branch 2 at q = (1/3, 1/7, 0), ×4, 41 cm⁻¹, 3.4 km/s, 4.9 ps, 3.7%; branch 2 at q = (0, 1/7, 0), ×2, 21 cm⁻¹, 3.0 km/s, 14 ps, 3.5%; branch 1 at q = (1/3, 1/7, 0), ×4, 30 cm⁻¹, 2.5 km/s, 8.0 ps, 3.4%; branch 5 at q = (0, 0, 1/3), ×2, 54 cm⁻¹, 4.0 km/s, 5.0 ps, 3.2%. The modes nearest Γ also stand for the longer waves that the mesh misses, so their shares, and those of the lowest frequencies, depend on the mesh. The four-phonon rates are sampled at random, so the lifetime and share of a mode that is scattered mostly that way can be far off.", "It would be 40% higher without four-phonon scattering, the same with one isotope of each element, and the same by relaxation times, which treat every collision as resisting the flow. Tunnelling between modes gives 47% of it, or 0.53 W/(m K), which is left out of the shares of the heat above. Our own correction for the longest sound waves, which phono3py's mesh samples poorly, gives 11% of the conductivity. In grains of 100 nm, whose walls scatter every phonon, it is 1.05 W/(m K), or 92% as much. That includes 0.53 W/(m K) of tunnelling, which was calculated again with the walls' scattering added to the modes' widths. Of the heat in those grains, tunnelling aside, half is carried below 50 cm⁻¹ and nine tenths below 418, and the lowest three branches carry 61%. Tunnelling isn't calculated again for the mean values without four-phonon scattering and with one isotope of each element, but is held at 0.53 W/(m K).", "By the fitted force constants, the lowest optical mode at Γ is 60 cm⁻¹, moving the atoms mostly along a, with 57% of its kinetic energy on La, 28% on O and 15% on P; and the lowest mode of the waves that double the cell, at q = (0, 0, 1/2), is 34 cm⁻¹, with 47% of its kinetic energy on La, 33% on O and 19% on P (10% on P1). Under 40 cm⁻¹ the fit can be off by tens of cm⁻¹, and can hide a weak instability. A mode can be low because its atoms are heavy, so these shares needn't show which atom is held most loosely.", "At 600 K its phonons are strongly damped. Heat then also shifts their frequencies, which is left out, and can change the value by a third or more. The widths and the four-phonon share may be too high, and the conductivity too low, since the crystal has stiff bonds, with phonons up to 1279 cm⁻¹, and where such bonds swing, as in a molecular ion, this method can overstate four-phonon scattering.", "A separate calculation of its harmonic spectrum, by frozen waves, found no imaginary mode at its own wavevectors.", "The remaining notes are on the crystal's structure and ground state.", "Learned potentials relaxed some other structures of this formula and put them higher, and DFT didn't calculate them, so one may still be lower."]}, "run_times": {"this_property": ["Drawing of randomly displaced supercells: 5 s on 4 vCPUs (Intel Xeon).", "r²SCAN single point, 70 runs: from 7 s (114 atoms, 2 k-points) to 66 s (190 atoms, 4 k-points) on 16 vCPUs, summing to 27 min.", "r²SCAN single point, 4 runs (114 atoms, 1 k-point): 29 to 36 s each on 4 vCPUs (Intel Xeon), summing to 2.2 min.", "r²SCAN DFPT permittivity and Born charges with their ground state (38 atoms, 24 k-points, further k-points of its own for the field's response): 18 s on 16 vCPUs (AMD EPYC).", "phono3py and FourPhonon, phonon Boltzmann transport with three-phonon scattering and randomly sampled four-phonon processes, after a fit of force constants to given forces (38 atoms, 126 three-phonon q-points): 11 min on 16 vCPUs (Intel Xeon).", "Together these used 10 vCPU-hours."]}}